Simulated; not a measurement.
{"formula": "Ba2PdCu3Sn4", "space_group": "P-4m2", "property": "optical response and colour of a metal", "method": {"name": "r²SCAN", "program": "dft", "known_error": "In our tests on 21 metals, its reflectance near 633 nm missed the measured one by 4 percentage points in the median, but by 19 to 28 in copper, TiN and AuAl₂, and in an earlier test by 38 in VN."}, "notes": ["The spectrum is that of independent particles, without local fields or spin–orbit coupling. The free electrons' damping isn't calculated, but taken as 0.1 eV. The transitions between bands are smeared by 0.1 eV, and their lifetimes, which would smooth peaks and dips, are left out.", "A reflectance is a flat surface's at normal incidence, and the colour is that of its mirror reflection in daylight. They and ε are means over polarisations. The film is free-standing and has that mean ε, and the sunlight is AM1.5G. The sphere is far smaller than the wavelength, and a value for a range is a mean over photon energy. The dip is the lowest clear local minimum from 390 to 750 nm, and its place is only rough.", "r²SCAN puts the filled d bands of Cu too high, so any transitions from them begin too low, in a true metal by some tenths of an eV.", "The lowest plasmon is taken as the first energy at which ε₁ rises through zero with an ε₂ under 2, or under 5 if that zero is sharp. The strongest peak of energy loss can lie far higher. Over 8 eV ε₁ often grazes zero, so the plasmon can be many eV wide, and another zero could have counted. Its energy hasn't been tested against measurement."], "values": {"unscreened_plasma_energy_of_free_electrons_eV": 4.61, "least_unscreened_plasma_energy_over_polarisations_eV": 2.51, "polarisation_of_plasmon_and_onset": "across c", "lowest_plasmon_eV": 11.55, "interband_onset_eV": null, "reflectance_percent": {"450 nm": 40, "550 nm": 46, "633 nm": 62, "650 nm": 64}, "permittivity_at_633_nm": {"ε1": -7.8, "ε2": 10}, "dip_in_reflectance": {"wavelength_nm": 510, "reflectance_percent": 37}, "interband_ε2": {"0.5 eV": 58, "0.75 eV": 36, "1 eV": 25, "1.25 eV": 27, "1.5 eV": 18, "2 eV": 9.1, "3 eV": 9.5, "5 eV": 6.0}, "plasmonic_quality_−ε1/ε2_at_633_nm": 0.78, "colour_CIELAB": {"L*": 75, "a*": 11, "b*": 9, "C*": 15}, "sunlight_absorbed_by_an_opaque_piece_percent": 39, "daylight_through_a_10_nm_film_percent": 45, "width_of_hyperbolic_range_eV": 0.0, "absorption_of_a_small_sphere_in_water_um2_per_um3": {"400 to 700 nm": 25, "700 to 1350 nm": 5.9}, "mean_interband_ε2_from_800_to_2500_nm": 31}, "structure": {"cell": {"a": 4.688, "c": 10.856}, "sites": [["Ba", "2g", 0, 0.5, 0.244], ["Pd", "1a", 0, 0, 0], ["Cu", "1b", 0.5, 0.5, 0], ["Cu", "2g", 0, 0.5, 0.6293], ["Sn", "1c", 0.5, 0.5, 0.5], ["Sn", "1d", 0, 0, 0.5], ["Sn", "2g", 0, 0.5, 0.8815]], "relaxed_in": "r²SCAN", "starting_structure": "a calculated one from the Alexandria database"}, "ground_state": {"method": "r²SCAN", "program": "dft", "energy_above_hull_meV_per_atom": 65, "magnetic_order": "none"}, "notes_on_the_results": {"notes": ["The free electrons' plasma energy is 4.61 eV (5.4 across c and 2.5 along c). The plasmon is given for light polarised across c, where the crystal conducts best. That polarisation's ε₁ first rises through zero at 2.46 eV, but with an ε₂ of 9.3 that is too damped to count as a plasmon. The lowest zero that is sharp, or has little loss, is the plasmon at 11.55 eV.", "Up to 8 eV, the mean ε₂ of the transitions between bands has a local peak of 9.7 at 3.2 eV. For light polarised across c, the ε₂ of the transitions between bands is already over 1 at 0.3 eV, the lowest energy that is looked at, so no onset is given. A clear window, in which it stays under 1 just above the plasmon, is looked for only where the plasmon lies under 5 eV.", "At 633 nm, depending on the polarisation, it reflects 65% across c and 58% along c, a contrast of 7 points.", "Between 0.5 and 5 eV, a small sphere of it in water absorbs with its most prominent peak at 2.32 eV, where its cross-section for each volume is 31 μm² per μm³ and ε is −0.27 + 6.1i for the polarisation that absorbs most. By 5 eV that cross-section has risen further, to 85. The sphere's plasmon needs ε₁ near −3.5 and a small ε₂.", "From 2.52 eV to 4.43 eV, ε₁ is negative for one polarisation and positive for another, and that is the widest of several such stretches. But to count as hyperbolic it has to be larger in size than ε₂ in both, and no such range is 0.05 eV wide. Within that stretch it comes nearest at 3.99 eV, where ε is −2.1 + 8.2i across c and 2.8 + 10i along c."]}, "run_times": {"this_property": ["r²SCAN single point with independent-particle optics (10 atoms, 256 k-points, 128-point k-mesh for the optics, 160 bands, k·p interpolation between the k-points): 2.7 min on 4 vCPUs (AMD EPYC)."]}}